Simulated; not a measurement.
{"formula": "CdO", "space_group": "Fm-3m", "property": "point defect", "of": {"defect": "interstitial Li"}, "method": {"name": "HSE06 supercell at one k-point, with the atoms relaxed from where r²SCAN left them after a search in PBEsol, and corrected for its size, with r²SCAN's changes of energy in a larger supercell of 128 atoms", "program": "VASP 6.6.1, with our DFT code for the band gap and the permittivities, and pydefect 0.10.1 for the correction", "known_error": "This sort of defect wasn't checked systematically, but donors' levels deeper than 0.1 eV were 0.3 eV from measured ones on average, and anion vacancies' 0.5 eV; those tests had no larger supercell, no relaxation in the hybrid and no host whose gap r²SCAN closes."}, "notes": ["A shallow level's depth isn't the hybrid's own, since the model takes its mass and permittivity from the study in r²SCAN.", "The remaining notes are on the crystal's structure and ground state.", "The gap of an oxide of Zn, Cd, In or tetravalent Sn in r²SCAN is often half the real one."], "caution": "Some of these results are doubtful; see the notes after them.", "values": {"host_band_gap_eV": 0.9, "stable_charges": [1, 0], "transition_levels": [{"charges": "+1/0", "above_valence_band_eV": 0.9, "below_conduction_band_eV": 0.0, "kind": "shallow donor"}]}, "structure": {"cell": {"a": 4.706}, "sites": [["Cd", "4a", 0, 0, 0], ["O", "4b", 0.5, 0.5, 0.5]], "relaxed_in": "r²SCAN", "starting_structure": "a measured one from the Crystallography Open Database"}, "ground_state": {"method": "r²SCAN", "program": "our DFT code", "energy_above_hull_meV_per_atom": 0, "magnetic_order": "none"}, "notes_on_the_results": {"notes": ["Charges from +1 to −1 were calculated, in a supercell of 54 atoms whose images lie 10.0 Å apart. There, at one mean-value k-point, away from Γ, VASP relaxed four defect structures with PBEsol, and then, with r²SCAN, the best at each charge that the defect held. A relaxation stops, often at its first step in the second functional, once it is predicted to gain under 4 meV more in the first or 8 meV in the second, and that gain is counted. One that runs out of steps may have up to 50 meV left. The size correction (after Kumagai and Oba) uses a static permittivity of 17.4. That permittivity may not be converged.", "VASP then relaxed the perfect cell and two of the defect's structures in HSE06, on the same lattice. The perfect cell's atoms hardly moved. The valence-band top is the perfect cell's highest level, moved by r²SCAN's step from its k-point to the true top, and the gap of 0.9 eV is HSE06's by our DFT code.", "With r²SCAN, VASP also relaxed the states that are stable or nearly so in a larger supercell, of 128 atoms whose images lie 13.3 Å apart, and corrected them likewise. That changed their energies by −0.09 eV at +1. HSE06 wasn't run in that cell, and its energies at those charges are given the same changes.", "As the Fermi level rises through the gap, the defect's charge goes from +1 to 0. (+1/0) is shallow: no deeper state of its electron was found, and a hydrogen-like model with a calculated band mass of 0.15 free-electron masses binds it by under 0.01 eV. No negative state was found to be stable in the gap.", "Counting from the valence-band top, the study from r²SCAN's energies, in the same gap, has (+1/0) shallow, under 0.01 eV from the conduction-band bottom by a hydrogen-like model.", "At a charge of +1, it has 4 O at 1.93 Å and 4 Cd at 2.28 Å.", "In HSE06 some of the charge is in a band at a charge of 0, so that state is left out.", "The defect's own relaxation in HSE06 gained 0.01 eV at +1.", "These further numbers aren't settled. A state at a charge of 0 isn't counted, since some of the charge is in a band. If it is counted, then by HSE06's own states, at +1 and 0, (+1/0) lies 1.33 eV inside the conduction band. The energy of so spread an electron depends on the cell. At its one k-point, the perfect crystal's lowest empty level lies 1.58 eV above the conduction-band bottom, and the electron gains up to 0.19 eV by exchange with itself.", "With so narrow a gap in r²SCAN the bands are far from parabolic, so the band mass is rough, and so is a shallow level's depth. Only the nearest neighbours are listed, so longer bonds may be left out.", "The remaining notes are on the crystal's structure and ground state.", "Learned potentials relaxed some other structures of this formula and put them higher, and DFT didn't calculate them, so one may still be lower."]}, "run_times": {"this_property": ["Our DFT code, r²SCAN single point, 2 runs (2 atoms): 4 s (7×7×7 k-mesh) and 4 s (11×11×11 k-mesh) on 4 vCPUs (AMD EPYC).", "Our DFT code, r²SCAN single point with band energies, 3 runs (2 atoms): from 6 s (10×10×10 k-mesh, bands at 5 k-points) to 7 s (10×10×10 k-mesh, bands at 146 k-points) on 4 vCPUs (Intel Xeon), summing to 19 s.", "Our DFT code, HSE06 single point (2 atoms, 8×8×8 k-mesh): 4 s on 16 vCPUs (AMD EPYC).", "Our DFT code, r²SCAN DFPT Γ-point phonons, permittivity and Born charges with their ground state (2 atoms, 10×10×10 k-mesh, further k-points of its own for the field's response): 27 s on 4 vCPUs (Intel Xeon).", "pydefect, finite-size charge corrections, 6 runs: 2 to 3 s each on 4 vCPUs, summing to 13 s.", "Its runs, timed or not, include those on the perfect crystal, and the semilocal search for the defect's structures."]}}